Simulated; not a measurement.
{"step": "CH2NH* → CH2N* + H*", "face": "Mo₅Si₃(110)", "about": "Part of a network of reactions for the thermal atomic layer deposition of Mo5Si3 on itself. The slab was cut from the crystal at rev-vdW-DF2's lattice (a = 9.661, c = 4.905 Å), and is 6.8 Å thick, with its lowest 39% of atoms held and Si outermost. In rev-vdW-DF2 it had the lowest surface energy of 18 endings of 3 low-index faces that aren't polar, each in its smallest cell, at chemical potentials midway between those of the film's equilibria with its two neighbouring solids. In rev-vdW-DF2's tests of this slab with Cl, CO and an adatom, a finer k-mesh than the energies' moved an energy of adsorption by up to 0.01 eV (0.7%), a wider cell (where the site was the same) by 0.010 eV (0.5%), and more held layers by 0.11 eV (5.8%), where the percentages are of those energies' mean size.", "method": "Plane-wave PAW DFT in our DFT code. rev-vdW-DF2 made the structures and vibrations, from starts that learned potentials proposed, and r²SCAN+rVV10, optB88-vdW and RPBE are single points on those structures. optB88-vdW is close kin to rev-vdW-DF2, so their agreement shows little, and RPBE has no dispersion, so it binds large fragments too weakly. A star marks what is adsorbed. Each fragment is alone in its cell on a clean face, where a film that grows is crowded and rough. Energies are electronic, with no zero-point energy unless they say so. The slab is Mo30Si24, with its lowest 21 atoms held, in a cell of 1.01 nm² by 22.5 Å, with a dipole correction. Its k-mesh is 2×2 shifted for structures and 3×3 for energies, which are extrapolated from a Gaussian smearing of 0.2 eV. Each energy had a search for lower electronic states. rev-vdW-DF2's also tested for a magnet, and the other methods have spin only where it found one. Wavenumbers are with the slab held still, so by the reduced mass the stretch of a bond to one of its atoms is too low, by up to about half where that atom is much the lighter. Reactants and products are each at their lowest found, and apart, from runs that aren't among those timed here. Free molecules and solids were relaxed in rev-vdW-DF2 too, in cells and meshes of their own, and each method has one cutoff for them and the slab. Atoms count as bonded within 1.22 times the sum of their covalent radii plus 0.1 Å, and hollows of different stacking aren't told apart.", "search": "The learned potential PET-MAD began 18 scans and 40 guesses with the bonds half made, and refined the lowest, which it also tried at 24 other places. Another learned potential climbed from 32 copies of the lowest tops. DFT tried 4 of the lowest paths, and a lower one may exist. Moves between sites and conformers are taken to be faster than the step. One calculator jumped between all these structures, which is the likely cause of any warning on its trajectory's energy.", "known_errors": ["Against 15 barriers of small molecules on Ru, Rh, Ir and NiAl, derived from measurements (three are those of functionals that match molecular beams, one of them RPBE), the mean absolute error was 0.41 eV (46% of the mean size) in rev-vdW-DF2, 0.50 (55%) in r²SCAN+rVV10, 0.35 (39%) in optB88-vdW and 0.16 (18%) in RPBE. On average rev-vdW-DF2 put the 7 from the gas 0.56 eV (77%) too low, the 5 splittings on the surface 0.29 eV (31%) too low and the 3 recombinations 0.28 eV (22%) too high. In rev-vdW-DF2, 29 differences between them of over 0.2 eV (0.87 on average) were 58% off, and 86% had the right sign. So rev-vdW-DF2 missed our pass mark (0.2 eV and 25%, with differences under 50% off and 85% right in sign). RPBE met it. Trends between faces are barely tested. No measured case had a halogen, a precursor or a large ligand, or was on Mo or a silicide.", "A random 162 steps were searched again on PET-MAD alone, about three times as hard and from another seed. In rev-vdW-DF2 its top was over 0.1 eV lower (about 14% of a typical barrier) in 24, and that much higher in 11. Only 10 of the lower ones were converged saddles that lead to the products, and those were at most 0.5 eV lower.", "As a test of the program alone, VASP made r²SCAN+rVV10 single points on the same structures for 1099 steps of smaller fragments without spin. Its barriers differed from our DFT code's by a mean 0.004 eV (0.6% of their mean size), and by at most 0.03."], "outcome": "The top is a saddle that was converged on DFT's forces, with a negative curvature along its mode. DFT relaxations from its two sides gave the structures before and after it. Those could stop at 0.05 eV/Å, so either may be a shelf and no true minimum.", "top_above_the_reactants_eV": {"rev-vdW-DF2": 1.49, "r²SCAN+rVV10": 1.58, "optB88-vdW": 1.55, "RPBE": 1.54, "range": "0.09 eV, 6% of their mean size (0.09 eV without RPBE)"}, "top_above_the_free_molecule_eV": {"rev-vdW-DF2": -0.78, "r²SCAN+rVV10": -0.85, "optB88-vdW": -0.68, "RPBE": 0.16, "range": "1.01 eV, 164% of their mean size (0.17 eV without RPBE)", "signs": "differ, but only by RPBE's"}, "reaction_energy_eV": {"rev-vdW-DF2": -0.08, "r²SCAN+rVV10": -0.06, "optB88-vdW": -0.07, "RPBE": -0.03, "range": "0.05 eV, of values near zero (0.02 eV without RPBE)", "signs": "too near zero to tell"}, "rates": {"about": "By transition-state theory, at kT/h over the highest in free energy of the top and the two sides, with no tunnelling, diffusion or count of equivalent paths. Where two fragments meet, a constant is per site, and is to be multiplied by both coverages. The adsorbate's atoms vibrate harmonically on a rigid slab, with imaginary modes and those under 50 cm⁻¹ raised to that, which understates the entropy of what is loosely bound.", "°C": [200, 300, 400], "forward": {"rev-vdW-DF2_zero_point_change_to_the_top_eV": -0.19, "rev-vdW-DF2_prefactor_over_the_top_at_300_°C_per_s": "1.6e+13", "log10_rate_constant_per_s": {"rev-vdW-DF2": [-0.7, 1.8, 3.6], "r²SCAN+rVV10": [-1.7, 1.0, 2.9], "optB88-vdW": [-1.4, 1.2, 3.1], "RPBE": [-1.2, 1.4, 3.2], "range": [1.0, 0.8, 0.7], "range_without_RPBE": [1.0, 0.8, 0.7]}}, "backward": {"rev-vdW-DF2_zero_point_change_to_the_top_eV": -0.05, "rev-vdW-DF2_prefactor_over_the_top_at_300_°C_per_s": "9.2e+12", "log10_rate_constant_per_s": {"rev-vdW-DF2": [-3.2, -0.3, 1.7], "r²SCAN+rVV10": [-4.0, -1.0, 1.1], "optB88-vdW": [-3.8, -0.8, 1.2], "RPBE": [-3.3, -0.4, 1.6], "range": [0.8, 0.7, 0.6], "range_without_RPBE": [0.8, 0.7, 0.6]}}, "from_the_gas": {"about": "Of an ideal gas that is trapped at every collision, and then either leaves or takes this step, on 15 sites a nm².", "collisions_per_site_and_s_at_10_Pa": [15000.0, 14000.0, 13000.0], "log10_chance_per_collision": {"rev-vdW-DF2": [0.0, 0.0, 0.0], "r²SCAN+rVV10": [0.0, 0.0, 0.0], "optB88-vdW": [0.0, 0.0, 0.0], "RPBE": [-5.6, -5.4, -5.2], "range": [5.6, 5.4, 5.2], "range_without_RPBE": [0.0, 0.0, 0.0]}}}, "in_rev-vdW-DF2": {"apart": {"CH2NH*": "C to 1 Si; N to 2 Mo", "CH2N*": "C to 1 Mo; N to 2 Mo and 1 Si", "H*": "H to 2 Mo"}, "along_the_path": {"before": {"eV_against_the_top_on_the_structures_mesh": -0.62, "parting_N4–H5_Å": 1.03, "bonded": "C to 1 Mo; N to 1 Mo and 1 Si"}, "top": {"eV_against_the_top_on_the_structures_mesh": 0.0, "parting_N4–H5_Å": 1.39, "bonded": "C to 1 Mo; N to 2 Mo and 1 Si; H to 1 Mo"}, "after": {"eV_against_the_top_on_the_structures_mesh": -1.18, "parting_N4–H5_Å": 3.54, "bonded": "C to 1 Mo; N to 2 Mo and 1 Si; H to 1 Si"}}, "at_the_top": {"bonds_to_the_slab_Å": {"C1–Mo(s)": [2.22], "N4–Si(s)": [1.84], "N4–Mo(s)": [2.21, 2.21], "H5–Mo(s)": [1.88]}, "own_bonds_Å": {"C1–H2": 1.1, "C1–H3": 1.09, "C1–N4": 1.41}, "bader_charge_e": -1.17, "bader_charges_e": {"C1": 0.16, "H2": 0.03, "H3": 0.04, "N4": -1.47, "H5": 0.06}, "work_function_eV": {"clean": 4.92, "with_it": 4.6}, "d_band_centre_of_the_bonded_atoms_when_clean_eV": -0.32, "largest_move_of_a_slab_atom_Å": 0.21, "wavenumbers_cm-1": "1270i 189 306 418 442 454 676 781 921 1102 1144 1420 1422 2976 3063", "structure_Å": "C1 0.00 0.00 1.22; H2 -0.07 0.92 1.82; H3 0.24 -0.90 1.81; N4 -1.02 -0.19 0.26; H5 -1.92 -1.22 0.48; Mo(s) 0.89 0.16 -0.81; Si(s) -1.96 0.92 -0.87; Mo(s) -1.05 -2.01 -0.99"}}, "notes": ["No barrier was sought between the gas and its adsorbed state."], "run_times": ["a search for a fragment's poses with the learned potential PET-MAD (59 atoms): 126 s on 16 vCPUs (AMD EPYC).", "a search for a step's saddles with the learned potential PET-MAD (59 atoms): 316 s on 16 vCPUs (AMD EPYC).", "rev-vdW-DF2 search for a saddle and its ends in our DFT code, with the learned potential PET-MAD choosing the steps, 2 runs (59 atoms): 438 to 495 s each on 16 vCPUs (AMD EPYC, Intel Xeon).", "rev-vdW-DF2 relaxation of a slab in our DFT code (54 atoms): 20 s on 16 vCPUs (AMD EPYC).", "rev-vdW-DF2 single point on a slab in our DFT code, with a search for lower electronic states, 3 runs (54 to 59 atoms): 14 to 484 s each on 16 vCPUs (AMD EPYC, Intel Xeon).", "r²SCAN+rVV10 single point on a slab in our DFT code, with a search for lower electronic states, 2 runs (54 to 59 atoms): 105 to 261 s each on 16 vCPUs (Intel Xeon).", "optB88-vdW single point on a slab in our DFT code, with a search for lower electronic states, 2 runs (54 to 59 atoms): 19 to 139 s each on 16 vCPUs (AMD EPYC, Intel Xeon).", "RPBE single point on a slab in our DFT code, with a search for lower electronic states, 2 runs (54 to 59 atoms): 16 to 19 s each on 16 vCPUs (AMD EPYC).", "searches for saddles and their ends with a learned potential, and not DFT (59 atoms): 15 s on one shared H100.", "rev-vdW-DF2 force constants of an adsorbate by finite differences in our DFT code (59 atoms): 662 s on 16 vCPUs (Intel Xeon)."]}